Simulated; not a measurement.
{"formula": "Sr2FeH6", "space_group": "Fm-3m", "property": "Seebeck coefficient against doping and temperature", "of": {"carriers": "holes"}, "method": {"name": "Boltzmann equation at a constant relaxation time, on HSE06's bands with spin–orbit coupling, as our own script fitted them to its levels and r²SCAN's", "program": "The DFT code and BoltzTraP2 26.3.1", "known_error": "In our only tests with gaps over 1 eV in r²SCAN, on three oxides and TiCoSb, whose gaps reach 2.2 eV, it fell short of all 14 measured coefficients, typically by a third."}, "notes": ["BoltzTraP2 interpolated the bands from 72 k-points that symmetry leaves distinct, and misses further points near the edges by about 1 meV.", "Each mass is that of one parabolic band with as many holes and the same conductivity or Seebeck coefficient.", "While one sign of carrier conducts, the coefficient depends on how the relaxation time changes with energy, and not on its length. The second set of values has scattering in proportion to the density of states, which in doped crystals missed measurements by more, nearly always falling short, and sometimes had the wrong sign.", "Doping only moves the Fermi level in the static crystal's bands, which is crude at 10²¹ per cm³. Phonon drag and polarons are left out, and whether the crystal can be so doped or so heated isn't calculated.", "The remaining notes are on the crystal's structure and ground state.", "The gap in r²SCAN is typically 20 to 30% too narrow, by our tests."], "caution": "Some of these results are doubtful; see the notes after them.", "structure": {"cell": {"a": 7.403}, "sites": [["Sr", "8c", 0.25, 0.25, 0.25], ["Fe", "4a", 0, 0, 0], ["H", "24e", 0.218, 0, 0]], "relaxed_in": "r²SCAN", "starting_structure": "a calculated one from the Materials Project"}, "values": {"net_doping_per_cm3": [1e+18, 1e+19, 1e+20, 1e+21], "seebeck_coefficient_microvolt_per_K": {"300 K": [849, 651, 453, 259], "600 K": [961, 763, 565, 368], "900 K": [992, 793, 595, 397]}, "seebeck_coefficient_with_scattering_by_density_of_states_microvolt_per_K": {"300 K": [789, 591, 394, 203], "600 K": [972, 773, 575, 383], "900 K": [1038, 840, 642, 445]}, "conductivity_over_relaxation_time_1e18_per_ohm_m_s": {"300 K": [0.00049, 0.0049, 0.049, 0.45], "600 K": [0.00032, 0.0032, 0.032, 0.32], "900 K": [0.0003, 0.003, 0.03, 0.3]}, "fermi_level_below_the_valence_band_top_eV": {"300 K": [-0.21, -0.15, -0.09, -0.03], "600 K": [-0.47, -0.35, -0.23, -0.11], "900 K": [-0.74, -0.56, -0.38, -0.2]}, "conductivity_mass_in_electron_masses": {"300 K": [57, 57, 58, 63], "600 K": [87, 87, 87, 89], "900 K": [93, 93, 93, 93]}, "seebeck_mass_in_electron_masses": {"300 K": [16, 16, 16, 16], "600 K": [19, 19, 19, 19], "900 K": [16, 16, 16, 16]}, "highest_power_factor_over_relaxation_time_1e10_W_per_m_K2_s": {"300 K": 3.0, "600 K": 4.3, "900 K": 4.8}, "doping_at_that_power_factor_per_cm3": {"300 K": 1e+21, "600 K": 1e+21, "900 K": 1e+21}, "seebeck_coefficient_at_that_power_factor_microvolt_per_K": {"300 K": 259, "600 K": 368, "900 K": 397}, "gap_of_these_bands_eV": 3.68}, "ground_state": {"method": "r²SCAN", "program": "dft", "energy_above_hull_meV_per_atom": 0, "magnetic_order": "none"}, "notes_on_the_results": {"notes": ["The holes are so heavy that they may hop rather than move in bands, which the calculation assumes.", "The bands are r²SCAN's, corrected by a fit to HSE06's own levels at 76 k-points. Near the edges the fit misses a point that is left out of it by about 9 meV, on average.", "The bands have a gap of 3.68 eV, against a gap of 1.83 eV in r²SCAN with spin–orbit coupling.", "Within 0.3 eV of their top, the valence bands have maxima at Γ (one valley) and at Γ (one valley, shared by 2 bands, 0.09 eV lower).", "The highest power factor is sought among the dopings of 10¹⁷ to 10²¹ per cm³ that give the coefficient the carriers' own sign, and leave the Fermi level within 0.5 eV of the gap. At 300, 600 and 900 K it is still rising at one of those limits."]}, "run_times": {"this_property": ["r²SCAN+SOC single point with band energies, 4 runs (9 atoms, 5×5×5 k-mesh): from 11 s (bands at 6 k-points) to 15 s (bands at 20 k-points) on 4 vCPUs (Intel Xeon), summing to 50 s.", "r²SCAN+SOC single point with band energies (9 atoms, 5×5×5 k-mesh, bands at 70 k-points): 11 s on 16 vCPUs (Intel Xeon).", "Gaussian-process model of a hybrid's correction to the bands, 4 runs: 1 to 2 s each on 4 vCPUs (AMD EPYC), summing to 6 s.", "HSE06+SOC single point with band energies, 3 runs (9 atoms, 4×4×4 k-mesh, light settings): from 40 s (bands at 20 k-points) to 59 s (bands at 28 k-points) on 16 vCPUs (Intel Xeon), summing to 2.3 min.", "BoltzTraP2, band interpolation and Boltzmann transport (9 atoms, 4 bands, 72 irreducible k-points): 5 s on 4 vCPUs (AMD EPYC).", "BoltzTraP2, band interpolation and search for valleys (9 atoms, 4 bands, 72 irreducible k-points): 3 s on 4 vCPUs (AMD EPYC).", "Together these used 44 vCPU-minutes."]}}